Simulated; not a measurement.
{"formula": "Sr3ZnSn3", "space_group": "C2/m", "property": "Bader charges", "method": {"name": "r²SCAN, with Bader's analysis of the density", "program": "our DFT code", "known_error": "In our tests on over 100 crystals, our DFT code's and VASP's mean charges of an element differed by 0.01 e in the median, and by about 0.3 e at most, in perchlorates, where our DFT code's match a calculation with all the electrons."}, "notes": ["Sites are numbered by element in the order of the structure's list, and are given only where an element's atoms differ by 0.05 e or more.", "A Bader charge is not an oxidation state: in a salt it's usually smaller, and in an alloy it also counts how the atoms share the space.", "Our own script averages the atoms' charges, and gives any maximum of the density on a bond between two like atoms of a non-metal or metalloid to those atoms.", "Electrons between the atoms, as in an electride, count as an atom's unless the density has a maximum there.", "The values leave out spin–orbit coupling."], "structure": {"cell": {"a": 11.766, "b": 5.011, "c": 15.863, "beta": 110.84}, "sites": [["Sr", "4i", 0.0374, 0, 0.3851], ["Sr", "4i", 0.0948, 0, 0.9204], ["Sr", "4i", 0.2447, 0, 0.2299], ["Zn", "4i", 0.2589, 0, 0.6011], ["Sn", "4i", 0.3627, 0, 0.4608], ["Sn", "4i", 0.3837, 0, 0.9228], ["Sn", "4i", 0.4569, 0, 0.762]], "relaxed_in": "r²SCAN", "starting_structure": "a calculated one from the Alexandria database"}, "values": {"mean_charges_e": {"Sr": 1.34, "Zn": -0.27, "Sn": -1.24}, "charges_of_unlike_sites_e": {"Sn1": -0.92, "Sn2": -1.35, "Sn3": -1.46}, "mean_basin_volumes_Å3": {"Sr": 22.0, "Zn": 23.3, "Sn": 43.1}}, "ground_state": {"method": "r²SCAN", "program": "our DFT code", "energy_above_hull_meV_per_atom": 32, "magnetic_order": "none"}, "run_times": {"this_property": ["Our DFT code, r²SCAN single point with Bader charges (14 atoms, 240 k-points): 23 s on 16 vCPUs (AMD EPYC)."]}}